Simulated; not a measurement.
{"formula": "Pd8AgTe2", "space_group": "C2/m", "property": "optical response and colour of a metal", "method": {"name": "r²SCAN", "program": "dft", "known_error": "In our tests on 21 metals, its reflectance near 633 nm missed the measured one by 4 percentage points in the median, but by 19 to 28 in copper, TiN and AuAl₂, and in an earlier test by 38 in VN."}, "notes": ["The spectrum is that of independent particles, without local fields or spin–orbit coupling. The free electrons' damping isn't calculated, but taken as 0.1 eV. The transitions between bands are smeared by 0.1 eV, and their lifetimes, which would smooth peaks and dips, are left out.", "A reflectance is a flat surface's at normal incidence, and the colour is that of its mirror reflection in daylight. They and ε are means over polarisations. The film is free-standing and has that mean ε, and the sunlight is AM1.5G. The sphere is far smaller than the wavelength, and a value for a range is a mean over photon energy.", "The lowest plasmon is taken as the first energy at which ε₁ rises through zero with an ε₂ under 2, or under 5 if that zero is sharp."], "values": {"unscreened_plasma_energy_of_free_electrons_eV": 3.59, "least_unscreened_plasma_energy_over_polarisations_eV": 3.12, "polarisation_of_plasmon_and_onset": "in the direction in which the crystal conducts best", "lowest_plasmon_eV": null, "interband_onset_eV": null, "reflectance_percent": {"450 nm": 57, "550 nm": 59, "633 nm": 62, "650 nm": 62}, "permittivity_at_633_nm": {"ε1": -7.2, "ε2": 22}, "interband_ε2": {"0.5 eV": 95, "0.75 eV": 54, "1 eV": 39, "1.25 eV": 34, "1.5 eV": 27, "2 eV": 20, "3 eV": 11, "5 eV": 4.9}, "plasmonic_quality_−ε1/ε2_at_633_nm": 0.33, "colour_CIELAB": {"L*": 81, "a*": 1, "b*": 2, "C*": 2}, "sunlight_absorbed_by_an_opaque_piece_percent": 37, "daylight_through_a_10_nm_film_percent": 24, "width_of_hyperbolic_range_eV": 0.0, "absorption_of_a_small_sphere_in_water_um2_per_um3": {"400 to 700 nm": 17, "700 to 1350 nm": 4.6}, "mean_interband_ε2_from_800_to_2500_nm": 46}, "structure": {"cell": {"a": 15.133, "b": 4.125, "c": 6.322, "beta": 109.71}, "sites": [["Pd", "4i", 0.0856, 0, 0.4612], ["Pd", "4i", 0.177, 0, 0.9363], ["Pd", "4i", 0.3581, 0, 0.7928], ["Pd", "4i", 0.4638, 0, 0.258], ["Ag", "2a", 0, 0, 0], ["Te", "4i", 0.3068, 0, 0.3373]], "relaxed_in": "r²SCAN", "starting_structure": "a calculated one from the Alexandria database"}, "ground_state": {"method": "r²SCAN", "program": "dft", "energy_above_hull_meV_per_atom": 13, "magnetic_order": "none"}, "notes_on_the_results": {"notes": ["The free electrons' plasma energy is 3.59 eV (3.8 along b, 3.8 at 52° from c and 3.1 at 33° from a). The plasmon is given for light polarised in the direction in which the crystal conducts best. That polarisation's ε₁ first rises through zero at 5.31 eV, but with an ε₂ of 4.3 that is too damped to count as a plasmon. With such a loss a zero counts only if its width is under a fifth of its energy, and this one's width is 1.83 eV. That polarisation has no plasmon up to 24 eV.", "For light polarised in the direction in which the crystal conducts best, the ε₂ of the transitions between bands is already over 1 at 0.3 eV, the lowest energy that is looked at, so no onset is given.", "At 633 nm, depending on the polarisation, the reflectance runs from 58 to 67%, a contrast of 10 points by the unrounded values.", "The absorption of a small sphere of it in water has no strong, clear peak between 0.5 and 5 eV, but rises to 79 μm² per μm³ by 5 eV. The sphere's plasmon needs ε₁ near −3.5 and a small ε₂.", "From 5.38 eV to 5.92 eV, ε₁ is negative for one polarisation and positive for another, and that is the widest of several such stretches. But to count as hyperbolic it has to be larger in size than ε₂ in both, and no such range is 0.05 eV wide. Within that stretch it comes nearest at 5.60 eV, where ε is −0.26 + 5.0i at 4° from c and 0.34 + 4.9i along b."]}, "run_times": {"this_property": ["r²SCAN single point with independent-particle optics (11 atoms, 405 k-points, 196 bands, k·p interpolation between the k-points): 65 s on 16 vCPUs (AMD EPYC)."]}}